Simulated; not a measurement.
{"formula": "CrSnSe2", "space_group": "R-3m", "property": "plasma frequency and Fermi velocity", "method": {"name": "r²SCAN", "program": "The DFT code and BoltzTraP2 26.3.1", "known_error": "In our tests on 28 metals, its plasma frequencies missed the measured ones by 13% in the median and were mostly too high, most of all in the magnets Fe and FeSn, at 1.7 and 2.6 times the measured."}, "notes": ["BoltzTraP2 interpolated the bands from 10407 irreducible k-points. The sums over the Fermi surface are at 300 K, without spin–orbit coupling, averaged over magnetic domains. The plasma frequency is Drude's, unscreened. All electrons are taken to have one mean free path λ, which isn't calculated. Correlations that make electrons heavier are left out.", "These are the figures of the magnetic order that is given, and can change much with that order.", "The remaining notes are on the crystal's structure and ground state.", "Without a U, r²SCAN can turn an insulating sulfide or selenide with moments into a metal, as r²SCAN did GaV₄S₈ in our tests, though most such metals had no gap in HSE06 either.", "r²SCAN can give a metal moments that are too large, or that the real one lacks, and can choose the wrong order."], "caution": "The crystal's structure or ground state is in some doubt; see the notes after the results.", "values": {"plasma_frequency_eV": 4.08, "rms_fermi_velocity_1e5_m_per_s": 6.61, "resistivity_times_mean_free_path_1e-16_ohm_m2": 23.8, "lowest_plasma_frequency_eV": 1.3, "highest_plasma_frequency_eV": 4.91, "resistivity_times_mean_free_path_along_best_axis_1e-16_ohm_m2": 16.4, "resistivity_times_mean_free_path_along_worst_axis_1e-16_ohm_m2": 246}, "structure": {"cell": {"a": 3.562, "c": 26}, "sites": [["Cr", "3a", 0, 0, 0], ["Sn", "3b", 0, 0, 0.5], ["Se", "6c", 0, 0, 0.388]], "relaxed_in": "r²SCAN", "starting_structure": "a calculated one from the Alexandria database"}, "ground_state": {"method": "r²SCAN", "program": "dft", "energy_above_hull_meV_per_atom": 81, "magnetic_order": "antiferromagnetic", "kind_of_order_is_decided_in_this_method": false}, "notes_on_the_results": {"notes": ["The plasma frequency is 4.91 eV in the ab plane and 1.30 along c, with a root mean square of 4.08. On their own k-mesh, these sums have 0.35 states per eV and atom at the Fermi level.", "The resistivity times λ is 16.4 × 10⁻¹⁶ Ω m² in the ab plane and 246 along c, with a harmonic mean of 23.8.", "The remaining notes are on the crystal's structure and ground state.", "The magnetic order is undecided, since the lowest states are too close to rank with confidence.", "In its magnetic order, a distortion strains the crystal by up to 1.3% and shifts atoms by up to 0.04 Å, which is averaged out in the structure that is given."]}, "run_times": {"this_property": ["r²SCAN single point with band energies, 35 runs (16 atoms, 800 k-points, spin-polarised): from 1.8 min (bands at 62 k-points) to 3.5 min (bands at 578 k-points) on 16 vCPUs (AMD EPYC), summing to 97 min.", "BoltzTraP2, band interpolation and Boltzmann transport, 4 runs (16 atoms, 16 bands): from 8 s (157 irreducible k-points) to 21 s (1,231 irreducible k-points) on 4 vCPUs (AMD EPYC), summing to 58 s.", "BoltzTraP2, band interpolation and Boltzmann transport, 2 runs (16 atoms, 16 bands): 67 s (3,245 irreducible k-points) and 9.8 min (10,407 irreducible k-points) on 32 vCPUs (AMD EPYC).", "Together these used 32 vCPU-hours."]}}